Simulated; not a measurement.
{"material": "amorphous Ta₀.₈Zr₀.₂O₂.₄ on InAs", "family": "amorphous insulators on silicon, germanium and other cubic channels", "design": {"channel": "InAs", "host": "Ta", "guest": "Zr", "share": 0.2, "nitrogen": 0}, "what": "one cell of amorphous Ta₀.₈Zr₀.₂O₂.₄", "formula": "Ta24Zr6O72", "method": "Quenched from the melt with the learned potential PET-MAD, which also gave the vibrations, and relaxed with its cell in r²SCAN (our DFT code). The gap with vibrations is from one snapshot, so its difference from the gap at rest is noisy. A gap is at Γ. It passes over one filled level for every 20 anions, and up to as many empty ones that are spread over fewer than ten atoms. The optical permittivity is from r²SCAN in VASP.", "check_against_measurements": {"summary": "This method failed its check, against internal photoemission from one group on 12 channels and photoemission from seven groups on silicon. Between channels, a change in the insulator's conduction edge over the channel's valence edge was 0.68 eV off (root mean square), where 0.5 was allowed and predicting no change gives 0.70. A change of insulator was 0.69 eV off for electrons, against 0.64, and 0.87 for holes, against 0.92. Without silica, both were about twice as far off as predicting no change. Against internal photoemission, the conduction edges of insulators other than silica lay 0.5 eV too low on silicon, on average, and 0.5 eV too high on germanium. Barriers for holes were 0.7 eV too high on average, and Al₂O₃'s and HfO₂'s on silicon 0.9 to 2.3 eV too high. Nine of the alloy channels weren't compared, SiGe among them. The channel's gap, which the barrier for electrons subtracts, is unchecked, as are the density, the permittivity and the bonds.", "properties": {}}, "caveats": ["By our own rule, a cell is partly crystallised if its cations' strongest Bragg peak is over half a perfect crystal's. Glassy ones have 0.15 to 0.4 of it, and some lie between.", "The hybrid's gaps of these glasses can miss those of real films by about 2 eV either way. Silica's is 9.9 eV against a measured 8.9 (Afanas'ev and Stesmans, 2000)."], "quench_ps": 13.8, "partly_crystallised": false, "density_g_cm3": 6.747, "optical_permittivity_zz": 4.056, "gap_ev": {"r2scan": 4.056, "hse06": 5.139, "dielectric_dependent_pbe0": 5.876, "dielectric_dependent_pbe0_with_vibrations": 5.586}, "cations": {"Ta": {"anions_around": 5.583, "median_bond_angstrom": 1.938}, "Zr": {"anions_around": 6.667, "median_bond_angstrom": 2.147}}, "largest_force_left_ev_angstrom": 0.191, "structure_from_learned_potential": {"lattice_angstrom": [[11.501, 0.0, 0.0], [0.0, 11.501, 0.0], [0.0, 0.0, 11.501]], "sites_fractional": [["Ta", 0.0479, 0.5544, 0.108], ["O", 0.898, 0.8734, 0.9153], ["Ta", 0.925, 0.5005, 0.5125], ["O", 0.7346, 0.9233, 0.5688], ["Zr", 0.8033, 0.2063, 0.4138], ["O", 0.7625, 0.3129, 0.2475], ["O", 0.1978, 0.0046, 0.8479], ["Ta", 0.6032, 0.6932, 0.7058], ["O", 0.5398, 0.7081, 0.9026], ["O", 0.3119, 0.1356, 0.6443], ["O", 0.1984, 0.9415, 0.5854], ["Ta", 0.8144, 0.7837, 0.5003], ["O", 0.4244, 0.9836, 0.4738], ["O", 0.9935, 0.0102, 0.7042], ["O", 0.6729, 0.5614, 0.7883], ["Ta", 0.4633, 0.3264, 0.8791], ["Zr", 0.7217, 0.9649, 0.2432], ["Ta", 0.9332, 0.0819, 0.1214], ["Ta", 0.0341, 0.9463, 0.8417], ["Ta", 0.6642, 0.1145, 0.9417], ["O", 0.8514, 0.6242, 0.4375], ["O", 0.1944, 0.5578, 0.7537], ["O", 0.3691, 0.5315, 0.3059], ["O", 0.5308, 0.9765, 0.2272], ["O", 0.8988, 0.3551, 0.4421], ["O", 0.902, 0.9154, 0.1521], ["O", 0.2491, 0.3599, 0.6093], ["O", 0.0799, 0.5111, 0.4667], ["O", 0.9839, 0.6118, 0.6407], ["Ta", 0.2232, 0.5057, 0.3755], ["O", 0.0047, 0.4511, 0.8146], ["O", 0.5147, 0.4547, 0.9625], ["Zr", 0.5618, 0.3127, 0.5772], ["Ta", 0.2615, 0.2375, 0.5107], ["O", 0.9002, 0.6431, 0.8545], ["O", 0.3928, 0.8462, 0.0165], ["O", 0.5425, 0.0076, 0.9398], ["Ta", 0.6784, 0.0375, 0.664], ["Ta", 0.79, 0.354, 0.0795], ["O", 0.2472, 0.0801, 0.0992], ["Ta", 0.4775, 0.8646, 0.8814], ["O", 0.5216, 0.0431, 0.6727], ["O", 0.8438, 0.0999, 0.2665], ["Ta", 0.4704, 0.611, 0.4255], ["O", 0.304, 0.5879, 0.5057], ["O", 0.6124, 0.8498, 0.7606], ["O", 0.0647, 0.1179, 0.2066], ["O", 0.6589, 0.252, 0.0378], ["O", 0.4484, 0.6293, 0.7217], ["Ta", 0.5914, 0.5961, 0.0198], ["O", 0.556, 0.6965, 0.5447], ["O", 0.3117, 0.4103, 0.8515], ["O", 0.1222, 0.157, 0.5175], ["O", 0.1384, 0.416, 0.0555], ["O", 0.6969, 0.8412, 0.1151], ["Zr", 0.3475, 0.5028, 0.6705], ["O", 0.9632, 0.6989, 0.1075], ["O", 0.0933, 0.7996, 0.7968], ["O", 0.6558, 0.093, 0.374], ["Ta", 0.2164, 0.1287, 0.9496], ["Ta", 0.84, 0.7911, 0.0471], ["O", 0.1362, 0.5681, 0.2445], ["O", 0.4852, 0.4655, 0.5339], ["O", 0.9077, 0.0911, 0.4934], ["O", 0.2807, 0.8921, 0.2314], ["O", 0.6572, 0.4658, 0.1313], ["O", 0.7899, 0.4031, 0.9177], ["O", 0.3756, 0.8819, 0.7575], ["Ta", 0.8286, 0.5049, 0.7982], ["O", 0.1083, 0.5963, 0.9528], ["Ta", 0.1505, 0.4251, 0.8927], ["Ta", 0.0543, 0.6412, 0.7811], ["O", 0.1335, 0.2579, 0.8925], ["Ta", 0.6156, 0.3885, 0.2811], ["O", 0.5066, 0.2719, 0.2647], ["Ta", 0.1997, 0.03, 0.2599], ["O", 0.9583, 0.8498, 0.5243], ["O", 0.2329, 0.3457, 0.3788], ["O", 0.7588, 0.7064, 0.6359], ["Zr", 0.4386, 0.8294, 0.1913], ["O", 0.4477, 0.7507, 0.3449], ["O", 0.4433, 0.2262, 0.49], ["Zr", 0.4858, 0.1048, 0.3519], ["O", 0.702, 0.1831, 0.5881], ["O", 0.8302, 0.443, 0.6463], ["O", 0.5943, 0.5408, 0.343], ["O", 0.5062, 0.6683, 0.1289], ["O", 0.7607, 0.0525, 0.0578], ["O", 0.913, 0.4674, 0.1215], ["O", 0.4744, 0.375, 0.7224], ["Ta", 0.0424, 0.0033, 0.5262], ["O", 0.0334, 0.0525, 0.9796], ["O", 0.2959, 0.1267, 0.3446], ["Ta", 0.3526, 0.9834, 0.6198], ["O", 0.8999, 0.2349, 0.0625], ["O", 0.7453, 0.651, 0.0162], ["O", 0.5864, 0.2271, 0.8317], ["O", 0.7536, 0.0638, 0.8116], ["O", 0.0966, 0.968, 0.3731], ["O", 0.7538, 0.8402, 0.3575], ["O", 0.6635, 0.34, 0.4367], ["O", 0.3649, 0.1999, 0.931]]}, "structure_after_r2scan": {"lattice_angstrom": [[11.826, -0.364, 0.416], [-0.364, 11.153, 0.137], [0.416, 0.137, 11.302]], "sites_fractional": [["Ta", 0.0508, 0.5662, 0.1261], ["O", 0.8927, 0.8803, 0.8917], ["Ta", 0.9292, 0.4966, 0.5377], ["O", 0.7271, 0.9213, 0.5701], ["Zr", 0.7912, 0.2096, 0.4044], ["O", 0.7643, 0.3161, 0.24], ["O", 0.1926, 0.0288, 0.8267], ["Ta", 0.6058, 0.6964, 0.7197], ["O", 0.5137, 0.6961, 0.8855], ["O", 0.2982, 0.1476, 0.6252], ["O", 0.1787, 0.9427, 0.5831], ["Ta", 0.8053, 0.7809, 0.505], ["O", 0.407, 0.9749, 0.4868], ["O", 0.9879, 0.032, 0.6849], ["O", 0.6434, 0.5521, 0.801], ["Ta", 0.443, 0.3089, 0.8907], ["Zr", 0.7165, 0.9482, 0.2346], ["Ta", 0.9401, 0.0911, 0.1173], ["Ta", 0.0306, 0.9542, 0.8169], ["Ta", 0.6598, 0.1031, 0.9534], ["O", 0.8603, 0.6213, 0.4669], ["O", 0.2248, 0.6014, 0.7229], ["O", 0.2996, 0.6511, 0.273], ["O", 0.5434, 0.94, 0.2212], ["O", 0.8911, 0.3602, 0.4543], ["O", 0.9145, 0.9231, 0.1232], ["O", 0.2551, 0.3684, 0.5895], ["O", 0.0917, 0.5225, 0.5027], ["O", 0.9734, 0.6143, 0.6845], ["Ta", 0.2176, 0.5384, 0.3841], ["O", 0.0504, 0.456, 0.8304], ["O", 0.5001, 0.4369, 0.9774], ["Zr", 0.5456, 0.2716, 0.5777], ["Ta", 0.2707, 0.248, 0.4786], ["O", 0.9326, 0.6514, 0.8986], ["O", 0.3746, 0.812, 0.0356], ["O", 0.5369, 0.9858, 0.9608], ["Ta", 0.661, 0.0315, 0.6673], ["Ta", 0.8027, 0.3616, 0.0621], ["O", 0.2305, 0.9893, 0.0795], ["Ta", 0.4535, 0.8543, 0.895], ["O", 0.5136, 0.0808, 0.6593], ["O", 0.8503, 0.1003, 0.2612], ["Ta", 0.5073, 0.6104, 0.466], ["O", 0.3382, 0.5815, 0.4916], ["O", 0.5902, 0.8665, 0.7549], ["O", 0.0934, 0.1295, 0.1544], ["O", 0.6782, 0.25, 0.0337], ["O", 0.4646, 0.6463, 0.6557], ["Ta", 0.5965, 0.5782, 0.0041], ["O", 0.6425, 0.6851, 0.5381], ["O", 0.3133, 0.4319, 0.8579], ["O", 0.1297, 0.1642, 0.4859], ["O", 0.1386, 0.4228, 0.0954], ["O", 0.7283, 0.7976, 0.1299], ["Zr", 0.3509, 0.4877, 0.6708], ["O", 0.9719, 0.7111, 0.1163], ["O", 0.1, 0.8087, 0.7996], ["O", 0.6447, 0.0792, 0.3647], ["Ta", 0.1885, 0.1075, 0.9704], ["Ta", 0.8588, 0.7779, 0.0309], ["O", 0.093, 0.5698, 0.2793], ["O", 0.5021, 0.4493, 0.5557], ["O", 0.9083, 0.0999, 0.4751], ["O", 0.3242, 0.9201, 0.2712], ["O", 0.6676, 0.4724, 0.1206], ["O", 0.801, 0.4426, 0.9144], ["O", 0.3612, 0.8925, 0.7735], ["Ta", 0.8226, 0.5758, 0.7982], ["O", 0.1379, 0.6073, 0.9666], ["Ta", 0.1621, 0.4202, 0.9296], ["Ta", 0.0862, 0.6367, 0.7976], ["O", 0.1313, 0.2563, 0.9232], ["Ta", 0.6114, 0.3714, 0.2709], ["O", 0.518, 0.2425, 0.2384], ["Ta", 0.2086, 0.0235, 0.2474], ["O", 0.9477, 0.8545, 0.5262], ["O", 0.2553, 0.3827, 0.3578], ["O", 0.7741, 0.7154, 0.696], ["Zr", 0.4184, 0.7762, 0.2123], ["O", 0.4944, 0.7412, 0.366], ["O", 0.4376, 0.2228, 0.4593], ["Zr", 0.4751, 0.0664, 0.3348], ["O", 0.7053, 0.1812, 0.5834], ["O", 0.8272, 0.456, 0.6738], ["O", 0.5463, 0.511, 0.3351], ["O", 0.5195, 0.6561, 0.1174], ["O", 0.7511, 0.0389, 0.0657], ["O", 0.9164, 0.4747, 0.1229], ["O", 0.4453, 0.3298, 0.7259], ["Ta", 0.0291, 0.0149, 0.5118], ["O", 0.0219, 0.0527, 0.9563], ["O", 0.2981, 0.1443, 0.3142], ["Ta", 0.3206, 0.9874, 0.6303], ["O", 0.9049, 0.2393, 0.0407], ["O", 0.7379, 0.6687, 0.9509], ["O", 0.5602, 0.2094, 0.867], ["O", 0.737, 0.0704, 0.8079], ["O", 0.0889, 0.9657, 0.3516], ["O", 0.7774, 0.8365, 0.3578], ["O", 0.6511, 0.3264, 0.4283], ["O", 0.335, 0.198, 0.9689]]}, "run_times": ["r²SCAN and HSE06 on the channel's crystal in our DFT code (8 atoms): 52 s on 16 vCPUs (AMD EPYC).", "melt, quench and vibrations of the glass with PET-MAD, 6 runs (102 atoms): 1,715 to 2,335 s each on 4 vCPUs (AMD EPYC).", "r²SCAN relaxation of the glass in our DFT code, 6 runs (102 atoms): 155 to 706 s each on 16 vCPUs (AMD EPYC, Intel Xeon).", "levels of the glass in our DFT code, once with HSE06 and twice with dielectric-dependent PBE0, 6 runs (102 atoms): 249 to 494 s each on 16 vCPUs (AMD EPYC, Intel Xeon).", "melt and quench of the insulator on the channel with PET-MAD, 10 runs (253 atoms): 790 to 1,786 s each on 16 vCPUs (AMD EPYC, Intel Xeon).", "r²SCAN relaxation of the stack in our DFT code, 10 runs (253 atoms): 319 to 765 s each on 16 vCPUs (AMD EPYC, Intel Xeon)."]}